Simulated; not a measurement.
{"formula": "UTa3O10", "space_group": "Fddd", "property": "band gap", "method": {"name": "HSE06, without phonons or spin–orbit coupling", "program": "dft", "known_error": "We have no test on such magnets, and in our tests on four magnetic dioxides of actinides HSE06 missed the measured gap by 0.3 eV on average."}, "notes": ["HSE06's band edges were sought on its k-mesh, at points where the ground state's bands lie at or near their edges, and where its own levels pointed to a narrower gap. So a place that symmetry doesn't fix is usually taken from those bands, and is only rough.", "Spin–orbit coupling, which is left out, splits a partly filled f shell, and may change this gap markedly.", "Coordinates of k are in the reciprocal axes of the conventional cell.", "The remaining notes are on the crystal's structure and ground state.", "The ground state's moments on uranium are the spins alone, without the orbital moments that spin–orbit coupling brings. The real moments on uranium, and their order, may be quite different, or they may vanish.", "r²SCAN+U can choose the wrong magnetic order, or give one to a crystal that really has none."], "caution": "The crystal's structure or ground state is in some doubt; see the notes after the results.", "structure": {"origin_choice": 2, "cell": {"a": 7.437, "b": 12.886, "c": 15.805}, "sites": [["U", "8a", 0.125, 0.125, 0.125], ["Ta", "8b", 0.125, 0.125, 0.625], ["Ta", "16g", 0.125, 0.125, 0.384], ["O", "16f", 0.125, 0.3285, 0.125], ["O", "16g", 0.125, 0.125, 0.006], ["O", "16g", 0.125, 0.125, 0.501], ["O", "32h", 0.0732, 0.2737, 0.8773]], "relaxed_in": "r²SCAN+U (U = 1 eV on uranium)", "starting_structure": "a calculated one from the Open Quantum Materials Database"}, "values": {"band_gap_eV": 3.26, "gap_type": "direct", "valence_top_at": "near k = (0, 0, 0.67)", "conduction_bottom_at": "near k = (0, 0, 0.67)", "least_direct_gap_eV": 3.26, "band_gap_with_spin_orbit_eV": null, "sizes_of_the_largest_moments_within_atomic_spheres_μB": {"U": 0.77}}, "ground_state": {"method": "r²SCAN+U", "program": "dft", "energy_above_hull_meV_per_atom": 0, "band_gap_eV": 1.93, "band_gap_with_spin_orbit_eV": 1.65, "magnetic_order": "ferromagnetic", "kind_of_order_is_decided_in_this_method": false}, "notes_on_the_results": {"notes": ["Both edges belong to the majority spin.", "The valence bands are as high at Γ, to within 0.01 eV.", "HSE06 with spin–orbit coupling isn't set up here for magnets. The change that the coupling makes in r²SCAN+U would leave a gap of 2.99 eV, but what it does to this partly filled shell there needn't hold in HSE06.", "The remaining notes are on the crystal's structure and ground state.", "The magnetic order is undecided, since the lowest states are too close to rank with confidence."]}, "run_times": {"this_property": ["HSE06 single point with band energies, 2 runs (28 atoms, 3×3×3 k-mesh, bands at 6 k-points, spin-polarised): 6.5 to 7.5 min each on 16 vCPUs (Intel Xeon).", "PBEsol+U single point, 2 runs (28 atoms, 2×2×2 k-mesh, spin-polarised): 24 to 33 s each on 4 vCPUs (Intel Xeon).", "PBEsol+U search for the lowest filling of the orbitals (28 atoms, 2×2×2 k-mesh, spin-polarised, light settings): 3.0 min on 4 vCPUs (Intel Xeon).", "Together these used 4.0 vCPU-hours."]}}